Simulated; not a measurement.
{"formula": "Cs2CeNdS4", "space_group": "P-3m1", "property": "magnetic ground state among collinear orders", "method": {"name": "r²SCAN+rVV10", "program": "our DFT code", "known_error": "On compounds of Ce, Yb and the actinides in our tests, it told rightly whether a magnet has a net moment or is an antiferromagnet in 29 of 41, and gave moments to 30 of 43 that have no magnetic order. Its competing phases and elements may have used any of our builds. Put on one zero, their energies agreed within 0.13 meV per atom in nine of ten, but about one magnetic run in fifty ended in another state."}, "notes": ["The moments are spins alone, and a site's is that within a sphere whose radius is about 0.4 of its atom's shortest bond.", "Nd is calculated as trivalent, with its 4f electrons held in the core, so their moment and levels are left out. Its PAW file is pslibrary's, regenerated with an added f projector that was set by agreement with VASP.", "r²SCAN leaves the 4f electron of trivalent Ce at the Fermi level, which can make an insulator a metal. A partly filled 4f shell has several states in r²SCAN, and a calculation can end in one that is up to 0.1 eV per atom above the lowest.", "Beside the open 4f shell of trivalent Ce, Eu or Yb, the gap in r²SCAN+rVV10 usually opens at the 4f levels, and was 4 to 8 times too narrow in our tests on five oxides.", "The moment on Ce is the spin alone, without the orbital moment, which opposes the spin and is usually larger."], "caution": "Some of these results are doubtful; see the notes after them.", "structure": {"cell": {"a": 4.229, "c": 16.061}, "sites": [["Cs", "2d", "1/3", "2/3", 0.2505], ["Ce", "1a", 0, 0, 0], ["Nd", "1b", 0, 0, 0.5], ["S", "2d", "1/3", "2/3", 0.5941], ["S", "2d", "1/3", "2/3", 0.9054]], "relaxed_in": "r²SCAN+rVV10", "starting_structure": "a calculated one from the Open Quantum Materials Database"}, "values": {"magnetic_order_without_the_4f_moments_of_Nd": "ferromagnetic", "kind_of_order_is_decided_in_this_method": false, "net_moment_without_the_4f_moments_of_Nd_μB_per_formula_unit": 1.0, "magnetisation_without_the_4f_moments_of_Nd_T": 0.047, "site_moments_without_the_4f_moments_of_Nd_μB": {"Ce": 0.99}, "list_of_orders": [{"order": "parallel spins", "energy_meV_per_magnetic_atom": 0}, {"order": "spins opposed in none of the Ce–Ce pairs at 4.23 Å, none at 7.32 Å and all at 16.06 Å", "energy_meV_per_magnetic_atom": 0.0}, {"order": "spins opposed in 2/3 of the Ce–Ce pairs at 4.23 Å, 1/3 at 7.32 Å and all at 16.06 Å", "energy_meV_per_magnetic_atom": 0.2}, {"order": "spins opposed in 2/3 of the Ce–Ce pairs at 4.23 Å, 2/3 at 7.32 Å and all at 16.06 Å", "energy_meV_per_magnetic_atom": 0.3}]}, "ground_state": {"method": "r²SCAN+rVV10", "program": "our DFT code", "energy_above_hull_meV_per_atom": 1}, "notes_on_the_results": {"notes": ["By their coarse meshes of k-points, the list's energies can be several meV off.", "The magnetic order is undecided, since the lowest states are too close to rank with confidence. One of them has opposed spins and no net moment, and the values are for another.", "This is the lowest state found from six collinear starts. The list's distances and energies, per Ce, are from rougher runs with fewer k-points, on the structure relaxed from parallel spins. With the full k-points, and relaxed only where that promised a gain, the best other state lies within 0.1 meV per Ce of it. The list leaves out further states, from +0.3 up."]}}